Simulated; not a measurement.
{"formula": "MnZrS3", "space_group": "P2_1/m", "property": "dielectric response", "method": {"name": "r²SCAN finite displacements for the vibrations and the Born charges, by forces and Berry phases, and PBEsol+U (U = 3.9 eV on Mn) perturbation theory for the electronic permittivity, at 0 K, in its magnetic order", "program": "dft", "known_error": "In our tests on magnetic insulators, nearly all with a U, PBEsol's electronic permittivity on its own structures was typically 17% above the measured one (17 crystals, whose mean errors ran from 5 to 40%), and in CrN, where it stood in as it does here, both permittivities were about 35% above those of one measured film."}, "notes": ["The indices and the reflectance, at normal incidence, hold well below the gap and above the vibrations, and the polarisability is by Clausius and Mossotti's relation. A single permittivity is a mean over directions, and the single index and the reflectance follow from the mean electronic permittivity. The principal indices are listed lowest first, and the birefringence is their spread.", "Tensors have x along a and y in the plane of a and b, and a Born tensor is that of the atom at its site's listed position, with a row for each direction of the field. An element's sites are numbered in the structure's order.", "The listed frequencies are harmonic, at Γ and transverse, with each degenerate set given once. Stability away from Γ wasn't calculated.", "The remaining notes are on the crystal's structure and ground state.", "r²SCAN can choose the wrong magnetic order, or give one to a crystal that really has none."], "caution": "Some of these results are doubtful; see the notes after them.", "structure": {"cell": {"a": 7.196, "b": 3.608, "c": 7.27, "beta": 95.43}, "sites": [["Mn", "2e", 0.1321, 0.25, 0.1737], ["Zr", "2e", 0.6193, 0.25, 0.2649], ["S", "2e", 0.1161, 0.25, 0.8229], ["S", "2e", 0.32, 0.25, 0.4756], ["S", "2e", 0.6209, 0.25, 0.8861]], "relaxed_in": "r²SCAN", "starting_structure": "a calculated one from the Alexandria database"}, "values": {"static_permittivity": 20.4, "electronic_permittivity": 11.3, "ionic_permittivity": 9.07, "refractive_index": 3.36, "principal_refractive_indices": [3.15, 3.418, 3.514], "birefringence": 0.363, "reflectance_below_the_gap": 0.293, "electronic_polarisability_Å3_per_formula_unit": 17.4, "static_permittivity_tensor": [[19.3, 0, -1.4], [0, 24.0, 0], [-1.4, 0, 17.9]], "electronic_permittivity_tensor": [[10.3, 0, -0.9], [0, 11.7, 0], [-0.9, 0, 12.0]], "born_charges_e": [{"site": "Mn", "mean": 2.79, "tensor": [[3.24, 0, 0.02], [0, 2.7, 0], [0.33, 0, 2.41]]}, {"site": "Zr", "mean": 4.11, "tensor": [[3.1, 0, -0.2], [0, 5.22, 0], [-0.38, 0, 4.01]]}, {"site": "S1", "mean": -2.65, "tensor": [[-3.34, 0, 0.6], [0, -2.89, 0], [0.52, 0, -1.73]]}, {"site": "S2", "mean": -2.0, "tensor": [[-1.09, 0, 0.02], [0, -2.14, 0], [-0.05, 0, -2.76]]}, {"site": "S3", "mean": -2.24, "tensor": [[-1.91, 0, -0.45], [0, -2.9, 0], [-0.43, 0, -1.93]]}], "infrared_active_frequencies_cm-1": [101, 153, 165, 186, 191, 225, 235, 247, 249, 265, 312, 362], "permittivity_that_each_adds": [0.13, 0.05, 0.54, 1.52, 1.08, 1.15, 1.75, 1.3, 0.96, 0.05, 0.41, 0.14], "other_optical_frequencies_cm-1": [92, 95, 116, 129, 191, 195, 207, 211, 257, 258, 276, 282, 283, 305, 355], "highest_polar_longitudinal_frequency_cm-1": 374}, "ground_state": {"method": "r²SCAN", "program": "dft", "energy_above_hull_meV_per_atom": 63, "magnetic_order": "antiferromagnetic"}, "notes_on_the_results": {"notes": ["Perturbation theory here doesn't take r²SCAN with spin, so the electronic permittivity is PBEsol+U's, on the same structure. HSE06 gave no electronic permittivity. The response to a field didn't converge with the k-points of our usual mesh, and no finer one was run. So PBEsol stood in for HSE06, with a U of 3.9 eV on Mn. In our tests PBEsol+U's value was 8 to 34% above HSE06's in seven magnets, and 81% in one with a narrow gap, so it doesn't compare well with another crystal's in HSE06.", "Of the 9.07 that the ions add to the mean permittivity, 1.75 comes from the vibration at 235 cm⁻¹ (kinetic energy 67% S and 32% Zr), 1.52 from that at 186 cm⁻¹ (85% S and 15% Mn) and 1.30 from that at 247 cm⁻¹ (72% S and 28% Zr). The lowest vibration that adds 0.1 or more is at 101 cm⁻¹ (61% Mn, 23% Zr and 16% S), and adds 0.13. The polar vibrations' mean frequency, weighted by what each adds and taken over inverse squares, is 210 cm⁻¹.", "The lowest optical vibration's kinetic energy is 82% Mn, and the highest one's 95% S.", "With so narrow a gap the electronic permittivity can be far off.", "The structure's symmetry forbids piezoelectricity.", "For comparison, the crystal was relaxed again and calculated wholly in PBEsol, with a U of 3.9 eV on Mn. Its volume there is 1.2% smaller. Its gap on the k-mesh is then 0.67 eV. That gives a mean electronic permittivity of 11.17 and a static one of 18.9, with the lowest vibration at 90 cm⁻¹. That relaxation, and any run in PBEsol with phonons or Berry phases, count in this record's times, but not in its values.", "A separate calculation in HSE06, on the structure that is given, and free to go on to a finer k-mesh, gave a mean electronic permittivity of 9.10.", "The remaining notes are on the crystal's structure and ground state.", "Without a U, the gap in r²SCAN of a compound with moments on an open d shell can be several times too narrow."]}, "run_times": {"this_property": ["r²SCAN finite-difference Γ-point phonons with their ground state (20 atoms, 108 k-points, spin-polarised): 20 min on 16 vCPUs (Intel Xeon).", "r²SCAN single point with Berry-phase polarisation, 21 runs (20 atoms, 160 k-points, spin-polarised): 25 s to 5.1 min each on 16 vCPUs, summing to 25 min.", "HSE06 single point (20 atoms, 24 k-points, spin-polarised): 2.0 min on 16 vCPUs (Intel Xeon).", "HSE06 DFPT permittivity and Born charges with their ground state (20 atoms, 24 k-points, spin-polarised): 36 min on 32 vCPUs (Intel Xeon).", "PBEsol+U single point (20 atoms, 30 k-points, spin-polarised): 16 s on 4 vCPUs (AMD EPYC).", "PBEsol+U single point, 3 runs (20 atoms, spin-polarised): from 10 s (108 k-points) to 17 s (128 k-points) on 16 vCPUs, summing to 40 s.", "PBEsol+U single point with band energies, 6 runs (20 atoms, 108 k-points, spin-polarised): from 12 s (bands at 20 k-points) to 32 s (bands at 133 k-points) on 16 vCPUs, summing to 2.1 min.", "PBEsol+U DFPT permittivity and Born charges with their ground state (20 atoms, 108 k-points, further k-points of its own for the field's response, spin-polarised): 3.5 min on 16 vCPUs (Intel Xeon).", "PBEsol+U relaxation (20 atoms, 56 k-points, spin-polarised, 5 steps): 10 s on 16 vCPUs (AMD EPYC).", "PBEsol+U DFPT Γ-point phonons, permittivity and Born charges with their ground state (20 atoms, 108 k-points, further k-points of its own for the field's response, spin-polarised): 5.0 min on 16 vCPUs (Intel Xeon).", "Together these used 35 vCPU-hours."]}}